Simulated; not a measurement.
{"formula": "C4H12O10Sr", "space_group": "P-1", "property": "orbital make-up of the electronic states", "method": {"name": "r²SCAN+rVV10, with Löwdin's projections of the states", "program": "our DFT code", "known_error": "In our tests on 61 crystals, our DFT code and VASP agreed within 0.05 eV on a centre and 1 point on a share nine times in ten, but another choice of orbitals often changes a share by 10 to 60% of itself, and typically moves a centre by 0.1 eV, or by 0.3 for an early metal's d and 0.7 for a metal's p."}, "notes": ["Our DFT code projects the states on free atoms' orbitals, made orthogonal by Löwdin's method, and our own script averages over energy, so counts and shares are approximate.", "A shell's centre is the mean energy of the middle 80% of its filled states, over all its element's atoms, and its marks are the means around their 10% and 90% points. Its count includes its share of the bonds, so a formally empty shell has one too.", "What a shell has below the lowest energy that is counted, as in the 2s bands of N, O and F, is left out, so its count can be short.", "Energies are from the valence-band top, and states are counted down to −12 eV. A shell may have gaps between its marks, so its centre is a mean and needn't be a level. Weight in a distant band can pull a mark far out, and the centre too.", "The shares of the highest filled and the lowest empty state are means over any states that are degenerate with them. Those within 0.3 eV can differ, since a flatter band nearby can outweigh that state.", "The rest of the states lies in shells that aren't named, such as most elements' outer s, or in no orbital, as between the atoms. Most metals' empty p shells aren't projected on, so their neighbours' counts and shares take in part of that weight.", "The empty d shell of Sr is projected on for the shares, and not for the counts.", "The d shell of Sr is wide enough to take in part of the neighbours' states, so its weight in the filled states can be too high.", "The remaining notes are on the crystal's structure and ground state.", "The gap in r²SCAN+rVV10 is typically 20 to 30% too narrow, by our tests."], "structure": {"cell": {"a": 6.244, "b": 8.421, "c": 10.256, "alpha": 95.89, "beta": 105.22, "gamma": 107.09}, "sites": [["Sr", "2i", 0.1523, 0.2936, 0.2244], ["H", "2i", 0.0357, 0.2588, 0.7923], ["H", "2i", 0.1933, 0.5127, 0.9315], ["H", "2i", 0.244, 0.7783, 0.0521], ["H", "2i", 0.2034, 0.9467, 0.0513], ["H", "2i", 0.2163, 0.8681, 0.6334], ["H", "2i", 0.2883, 1.0181, 0.7618], ["H", "2i", 0.267, 0.2696, 0.6247], ["H", "2i", 0.2484, 0.0124, 0.4134], ["H", "2i", 0.3195, 0.5301, 0.5706], ["H", "2i", 0.4138, 0.1885, 0.0248], ["H", "2i", 0.4838, 0.1602, 0.4486], ["H", "2i", 0.5313, 0.1521, 0.1684], ["C", "2i", 0.0826, 0.3702, 0.7455], ["C", "2i", 0.1167, 0.6545, 0.3856], ["C", "2i", 0.3099, 0.3789, 0.7069], ["C", "2i", 0.4864, 0.3605, 0.8336], ["O", "2i", 0.1167, 0.8237, 0.0215], ["O", "2i", 0.1154, 0.5192, 0.8359], ["O", "2i", 0.1804, 0.5296, 0.411], ["O", "2i", 0.2041, 0.8002, 0.4619], ["O", "2i", 0.2202, 0.8944, 0.7294], ["O", "2i", 0.3141, 0.1297, 0.4045], ["O", "2i", 0.3394, 0.5131, 0.099], ["O", "2i", 0.3798, 0.1484, 0.1062], ["O", "2i", 0.4057, 0.5326, 0.6674], ["O", "2i", 0.4419, 0.2155, 0.8652]], "relaxed_in": "r²SCAN+rVV10", "starting_structure": "a measured one from the Crystallography Open Database"}, "values": {"filled_shells": {"H 1s": {"electrons_per_atom": 0.4, "centre_eV": -6.54, "lower_mark_eV": -8.5, "upper_mark_eV": -2.5}, "C 2p": {"electrons_per_atom": 2.2, "centre_eV": -5.63, "lower_mark_eV": -9.2, "upper_mark_eV": -1.5}, "O 2p": {"electrons_per_atom": 4.9, "centre_eV": -3.48, "lower_mark_eV": -7.5, "upper_mark_eV": -0.9}}, "shares_within_0.3_eV_of_the_valence_band_top_percent": {"O 2p": 73, "C 2p": 21, "H 1s": 2, "Sr 4d": 1, "the rest": 3}, "shares_within_0.3_eV_of_the_conduction_band_bottom_percent": {"C 2p": 52, "O 2p": 33, "H 1s": 7, "Sr 4d": 1, "the rest": 7}, "shares_of_the_highest_filled_state_percent": {"O 2p": 72, "C 2p": 23, "H 1s": 1, "the rest": 4}, "shares_of_the_lowest_empty_state_percent": {"C 2p": 52, "O 2p": 33, "H 1s": 6, "Sr 4d": 2, "the rest": 6}}, "ground_state": {"method": "r²SCAN+rVV10", "program": "our DFT code", "energy_above_hull_meV_per_atom": 74, "magnetic_order": "none"}, "run_times": {"this_property": ["Our DFT code, r²SCAN+rVV10 single point with density of states, 2 runs (54 atoms, 60 k-points, 420-point k-mesh for the density of states): 1.9 to 2.5 min each on 16 vCPUs (AMD EPYC).", "Of these, the runs added for the analysis of the shells (methods run: r²SCAN+rVV10) used 40 vCPU-minutes.", "Of these, the runs added for the analysis of the band edges (methods run: r²SCAN+rVV10) used 30 vCPU-minutes.", "A calculation may also rest on runs that weren't added for it."]}}